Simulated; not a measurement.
{"formula": "Ba2Pt3CuGe4", "space_group": "P-4m2", "property": "orbital make-up of the electronic states", "method": {"name": "r²SCAN, with Löwdin's projections of the states", "program": "our DFT code", "known_error": "In our tests on 61 crystals, our DFT code and VASP agreed within 0.05 eV on a centre and 1 point on a share nine times in ten, but another choice of orbitals often changes a share by 10 to 60% of itself, and typically moves a centre by 0.1 eV, or by 0.3 for an early metal's d and 0.7 for a metal's p."}, "notes": ["Our DFT code projects the states on free atoms' orbitals, made orthogonal by Löwdin's method, and our own script averages over energy, so counts and shares are approximate.", "A shell's centre is the mean energy of the middle 80% of its filled states, over all its element's atoms, and its marks are the means around their 10% and 90% points. Its count includes its share of the bonds, so a formally empty shell has one too.", "Energies are from the Fermi level, and states are counted down to −12 eV, or −17 for Ba 5p, Ge 4s and Ge 4p. A shell may have gaps between its marks, so its centre is a mean and needn't be a level. Weight in a distant band can pull a mark far out, and the centre too.", "Densities of states are of both spins, and are converged to about 5%, except beside narrow peaks and in dips. Those at the Fermi level are averaged over about 0.1 eV, so beside a steep edge they take in its tail.", "The rest of the states lies in shells that aren't named, such as most elements' outer s, or in no orbital, as between the atoms. Most metals' empty p shells aren't projected on, so their neighbours' counts and shares take in part of that weight.", "The empty d shell of Ba is projected on for the shares, and not for the counts.", "The d shell of Ba is wide enough to take in part of the neighbours' states, so its weight at the Fermi level can be too high.", "These states are calculated without spin–orbit coupling, which would split Ba 5p and Pt 5d."], "values": {"filled_shells": {"Ba 5p": {"electrons_per_atom": 6.0, "centre_eV": -13.1, "lower_mark_eV": -13.4, "upper_mark_eV": -11.2}, "Pt 5d": {"electrons_per_atom": 9.0, "centre_eV": -3.52, "lower_mark_eV": -5.1, "upper_mark_eV": -1.8}, "Cu 3d": {"electrons_per_atom": 9.7, "centre_eV": -3.05, "lower_mark_eV": -3.8, "upper_mark_eV": -2.3}, "Ge 4s": {"electrons_per_atom": 1.6, "centre_eV": -8.57, "lower_mark_eV": -10.5, "upper_mark_eV": -2.4}, "Ge 4p": {"electrons_per_atom": 3.1, "centre_eV": -3.16, "lower_mark_eV": -6.7, "upper_mark_eV": -0.4}}, "states_at_the_fermi_level_per_eV_per_atom": 0.51, "mean_states_per_eV_per_atom_in_ranges_from_the_fermi_level": {"−1.5 to 0 eV": 0.53, "−0.3 to 0 eV": 0.5, "0 to 0.3 eV": 0.48, "0 to 1.5 eV": 0.39}, "shares_at_the_fermi_level_percent": {"Ge 4p": 46, "Ba 5d": 20, "Pt 5d": 19, "Ge 4s": 4, "Cu 3d": 3, "the rest": 8}, "states_at_the_fermi_level_per_eV_per_atom_of_its_element": {"Ba 5d": 0.52, "Pt 5d": 0.31, "Cu 3d": 0.18, "Ge 4s": 0.048, "Ge 4p": 0.58}}, "structure": {"cell": {"a": 4.526, "c": 10.101}, "sites": [["Ba", "2g", 0, 0.5, 0.2499], ["Pt", "1a", 0, 0, 0], ["Pt", "2g", 0, 0.5, 0.6197], ["Cu", "1b", 0.5, 0.5, 0], ["Ge", "1c", 0.5, 0.5, 0.5], ["Ge", "1d", 0, 0, 0.5], ["Ge", "2g", 0, 0.5, 0.8809]], "relaxed_in": "r²SCAN", "starting_structure": "a calculated one from the Alexandria database"}, "ground_state": {"method": "r²SCAN", "program": "our DFT code", "energy_above_hull_meV_per_atom": 55, "magnetic_order": "none"}, "notes_on_the_results": {"notes": ["Within 1.5 eV of the Fermi level the density of states, per eV and atom and averaged over about 0.1 eV, is highest (0.57) at −1.25 eV. Within 1.5 eV of the Fermi level it is lowest (0.22) at +1.45 eV."]}, "run_times": {"this_property": ["Our DFT code, r²SCAN single point with density of states, 2 runs (10 atoms, 256 k-points, 1,575-point k-mesh for the density of states): 29 to 42 s each on 16 vCPUs (AMD EPYC).", "Of these, the runs added for the analysis of the shells (methods run: r²SCAN) used 11 vCPU-minutes.", "Of these, the runs added for the analysis of the Fermi level (methods run: r²SCAN) used 7.7 vCPU-minutes.", "A calculation may also rest on runs that weren't added for it."]}}